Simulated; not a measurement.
{"formula": "KB5O7(OH)2", "space_group": "P2_1/c", "property": "electric field gradients and quadrupole couplings", "method": {"name": "r²SCAN", "program": "dft", "known_error": "In our tests on 74 crystals, 83 quadrupole couplings of various elements lay typically 10% from the measured ones, and within 25% four times in five, though small ones can be far off."}, "notes": ["The gradients are for atoms at rest. Vzz is the tensor's principal value of largest size. A coupling is the size of eQVzz/h, for the isotope's tabulated quadrupole moment Q (Stone, IAEA, INDC(NDS)-0833, 2021). A site's number counts its element's sites in the structure's order.", "Our tests had no ²H. Where water or a CH₃, NH₃ or NH₄ group turns, a measured coupling is an average, and can be far smaller.", "The remaining notes are on the crystal's structure and ground state.", "The gap in r²SCAN is typically 20 to 30% too narrow, by our tests."], "caution": "Some of these results are doubtful; see the notes after them.", "structure": {"cell": {"a": 7.675, "b": 9.053, "c": 12.274, "beta": 119.13}, "sites": [["K", "4e", 0.1518, 0.0763, 0.2654], ["H", "4e", 0.1932, 0.0899, 0.0268], ["H", "4e", 0.4486, 0.5782, 0.6444], ["B", "4e", 0.019, 0.7516, 0.036], ["B", "4e", 0.2588, 0.5635, 0.075], ["B", "4e", 0.2786, 0.7028, 0.2532], ["B", "4e", 0.38, 0.6491, 0.4726], ["B", "4e", 0.4545, 0.1576, 0.5719], ["O", "4e", 0.087, 0.7324, 0.6601], ["O", "4e", 0.0987, 0.6466, 0.9905], ["O", "4e", 0.1329, 0.167, 0.0532], ["O", "4e", 0.2507, 0.631, 0.3504], ["O", "4e", 0.3155, 0.0465, 0.5207], ["O", "4e", 0.3518, 0.5915, 0.1979], ["O", "4e", 0.3571, 0.5623, 0.5564], ["O", "4e", 0.4242, 0.6747, 0.805], ["O", "4e", 0.4685, 0.2467, 0.4842]], "relaxed_in": "r²SCAN", "starting_structure": "a calculated one from the Materials Project"}, "values": {"sites": {"K": {"Vzz_1e21_V_per_m2": -1.69, "asymmetry": 1.0, "isotope": "39K", "quadrupole_coupling_size_MHz": 2.46, "highest_NQR_line_MHz": 1.42}, "H1": {"Vzz_1e21_V_per_m2": 3.59, "asymmetry": 0.05, "isotope": "2H", "quadrupole_coupling_size_MHz": 0.248, "highest_NQR_line_MHz": 0.189}, "H2": {"Vzz_1e21_V_per_m2": 3.93, "asymmetry": 0.08, "isotope": "2H", "quadrupole_coupling_size_MHz": 0.272, "highest_NQR_line_MHz": 0.209}, "B1": {"Vzz_1e21_V_per_m2": 2.57, "asymmetry": 0.17, "Vzz_axis": "at 89° to its shortest bond (to O)", "isotope": "11B", "quadrupole_coupling_size_MHz": 2.52, "highest_NQR_line_MHz": 1.27}, "B2": {"Vzz_1e21_V_per_m2": 2.54, "asymmetry": 0.18, "Vzz_axis": "at 90° to its shortest bond (to O)", "isotope": "11B", "quadrupole_coupling_size_MHz": 2.5, "highest_NQR_line_MHz": 1.26}, "B3": {"Vzz_1e21_V_per_m2": -0.3, "asymmetry": 0.27, "Vzz_axis": "at 44° to its shortest bond (to O)", "isotope": "11B", "quadrupole_coupling_size_MHz": 0.291, "highest_NQR_line_MHz": 0.147}, "B4": {"Vzz_1e21_V_per_m2": 2.52, "asymmetry": 0.27, "Vzz_axis": "at 89° to its shortest bond (to O)", "isotope": "11B", "quadrupole_coupling_size_MHz": 2.47, "highest_NQR_line_MHz": 1.25}, "B5": {"Vzz_1e21_V_per_m2": 2.55, "asymmetry": 0.17, "Vzz_axis": "at 88° to its shortest bond (to O)", "isotope": "11B", "quadrupole_coupling_size_MHz": 2.51, "highest_NQR_line_MHz": 1.26}, "O1": {"Vzz_1e21_V_per_m2": 8.24, "asymmetry": 0.27, "isotope": "17O", "quadrupole_coupling_size_MHz": 5.1, "highest_NQR_line_MHz": 1.51}, "O2": {"Vzz_1e21_V_per_m2": 7.65, "asymmetry": 0.36, "isotope": "17O", "quadrupole_coupling_size_MHz": 4.73, "highest_NQR_line_MHz": 1.39}, "O3": {"Vzz_1e21_V_per_m2": 10.9, "asymmetry": 0.24, "isotope": "17O", "quadrupole_coupling_size_MHz": 6.73, "highest_NQR_line_MHz": 2.0}, "O4": {"Vzz_1e21_V_per_m2": 8.46, "asymmetry": 0.22, "isotope": "17O", "quadrupole_coupling_size_MHz": 5.23, "highest_NQR_line_MHz": 1.56}, "O5": {"Vzz_1e21_V_per_m2": 9.04, "asymmetry": 0.46, "isotope": "17O", "quadrupole_coupling_size_MHz": 5.6, "highest_NQR_line_MHz": 1.62}, "O6": {"Vzz_1e21_V_per_m2": 8.24, "asymmetry": 0.21, "isotope": "17O", "quadrupole_coupling_size_MHz": 5.1, "highest_NQR_line_MHz": 1.52}, "O7": {"Vzz_1e21_V_per_m2": 11.7, "asymmetry": 0.41, "isotope": "17O", "quadrupole_coupling_size_MHz": 7.22, "highest_NQR_line_MHz": 2.1}, "O8": {"Vzz_1e21_V_per_m2": 8.07, "asymmetry": 0.18, "isotope": "17O", "quadrupole_coupling_size_MHz": 5.0, "highest_NQR_line_MHz": 1.49}, "O9": {"Vzz_1e21_V_per_m2": 7.74, "asymmetry": 0.27, "isotope": "17O", "quadrupole_coupling_size_MHz": 4.79, "highest_NQR_line_MHz": 1.42}}}, "ground_state": {"method": "r²SCAN", "program": "dft", "energy_above_hull_meV_per_atom": 0, "magnetic_order": "none"}, "notes_on_the_results": {"notes": ["By Löwdin's projections, B1's p orbital along the axis of Vzz holds 0.52 electrons, and the two across it 0.61 each on average; B2's p orbital along the axis of Vzz holds 0.51 electrons, and the two across it 0.61 each on average; B5's p orbital along the axis of Vzz holds 0.51 electrons, and the two across it 0.61 each on average. These counts move charge from anions to cations, so they compare only between sites with like neighbours, and to about 0.03 electron. In our tests an imbalance of under 0.2 electron followed the gradient poorly.", "Where the asymmetry is near 1, Vzz's sign and axis say little."]}, "run_times": {"this_property": ["r²SCAN single point with electric field gradients (68 atoms, 60 k-points): 22 s on 16 vCPUs (AMD EPYC).", "r²SCAN single point (68 atoms, 60 k-points): 45 s on 16 vCPUs (AMD EPYC).", "Together these used 18 vCPU-minutes."]}}